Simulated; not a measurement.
{"formula": "Sc2RhGe3", "space_group": "Cm", "property": "electric field gradients and quadrupole couplings", "method": {"name": "r²SCAN", "program": "dft", "known_error": "In our tests on 74 crystals, 83 quadrupole couplings of various elements lay typically 10% from the measured ones, and within 25% four times in five, though small ones can be far off."}, "notes": ["The gradients are for atoms at rest. Vzz is the tensor's principal value of largest size. A coupling is the size of eQVzz/h, for the isotope's tabulated quadrupole moment Q (Stone, IAEA, INDC(NDS)-0833, 2021). A site's number counts its element's sites in the structure's order."], "caution": "Some of these results are doubtful; see the notes after them.", "structure": {"cell": {"a": 9.869, "b": 4.255, "c": 6.527, "beta": 129.86}, "sites": [["Sc", "2a", 0, 0, 0], ["Sc", "2a", 0.1063, 0, 0.6002], ["Rh", "2a", 0.3761, 0, 0.5654], ["Ge", "2a", 0.3857, 0, 0.1921], ["Ge", "2a", 0.6836, 0, 0.9467], ["Ge", "2a", 0.7254, 0, 0.4101]], "relaxed_in": "r²SCAN", "starting_structure": "a calculated one from the Alexandria database"}, "values": {"sites": {"Sc1": {"Vzz_1e21_V_per_m2": -1.73, "asymmetry": 0.08, "Vzz_axis": "towards a neighbouring Ge", "isotope": "45Sc", "quadrupole_coupling_size_MHz": 9.2, "highest_NQR_line_MHz": 1.97}, "Sc2": {"Vzz_1e21_V_per_m2": -3.01, "asymmetry": 0.62, "Vzz_axis": "towards a neighbouring Rh", "isotope": "45Sc", "quadrupole_coupling_size_MHz": 16.0, "highest_NQR_line_MHz": 3.3}, "Rh": {"Vzz_1e21_V_per_m2": -3.43, "asymmetry": 0.26}, "Ge1": {"Vzz_1e21_V_per_m2": -7.46, "asymmetry": 0.16, "isotope": "73Ge", "quadrupole_coupling_size_MHz": 35.4, "highest_NQR_line_MHz": 5.88}, "Ge2": {"Vzz_1e21_V_per_m2": -5.95, "asymmetry": 0.82, "isotope": "73Ge", "quadrupole_coupling_size_MHz": 28.2, "highest_NQR_line_MHz": 4.43}, "Ge3": {"Vzz_1e21_V_per_m2": -14.5, "asymmetry": 0.89, "isotope": "73Ge", "quadrupole_coupling_size_MHz": 68.9, "highest_NQR_line_MHz": 10.7}}}, "ground_state": {"method": "r²SCAN", "program": "dft", "energy_above_hull_meV_per_atom": 102, "magnetic_order": "none"}, "notes_on_the_results": {"notes": ["At Rh, Ge1, Ge2 and Ge3, a coarser mesh of k-points may change the gradient by up to a quarter, or by 0.04 × 10²¹ V/m² where it is small.", "Where the asymmetry is near 1, Vzz's sign and axis say little."]}, "run_times": {"this_property": ["r²SCAN single point with electric field gradients, 2 runs (6 atoms): 33 s (1,792 k-points) and 1.7 min (3,840 k-points) on 16 vCPUs (Intel Xeon)."]}}